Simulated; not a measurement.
{"formula": "YTiO3Br", "space_group": "C2/m", "property": "electric field gradients and quadrupole couplings", "method": {"name": "r²SCAN", "program": "dft", "known_error": "In our tests on 74 crystals, 83 quadrupole couplings of various elements lay typically 10% from the measured ones, and within 25% four times in five, though small ones can be far off."}, "notes": ["The gradients are for atoms at rest. Vzz is the tensor's principal value of largest size. A coupling is the size of eQVzz/h, for the isotope's tabulated quadrupole moment Q (Stone, IAEA, INDC(NDS)-0833, 2021). A site's number counts its element's sites in the structure's order.", "The remaining notes are on the crystal's structure and ground state.", "In a wide-gap oxide of Ti, V, Nb, Ta, Mo or W, the gap in r²SCAN is typically 0 to 15% below the measured edge of absorption, by our tests."], "caution": "Some of these results are doubtful; see the notes after them.", "structure": {"cell": {"a": 9.83, "b": 3.91, "c": 10.25, "beta": 106.34}, "sites": [["Y", "4i", 0.2236, 0, 0.2183], ["Ti", "4i", 0.3803, 0, 0.5658], ["O", "4i", 0.1691, 0, 0.4387], ["O", "4i", 0.3447, 0, 0.7348], ["O", "4i", 0.4241, 0, 0.381], ["Br", "4i", 0.109, 0, 0.9]], "relaxed_in": "r²SCAN", "starting_structure": "a guess, made by putting other elements into another crystal's structure, and relaxing or resizing it with learned potentials"}, "values": {"sites": {"Y": {"Vzz_1e21_V_per_m2": -11.4, "asymmetry": 0.28}, "Ti": {"Vzz_1e21_V_per_m2": 3.86, "asymmetry": 0.78, "isotope": "49Ti", "quadrupole_coupling_size_MHz": 23.1, "highest_NQR_line_MHz": 4.63}, "O1": {"Vzz_1e21_V_per_m2": 2.49, "asymmetry": 0.67, "isotope": "17O", "quadrupole_coupling_size_MHz": 1.54, "highest_NQR_line_MHz": 0.431}, "O2": {"Vzz_1e21_V_per_m2": 0.79, "asymmetry": 0.6, "isotope": "17O", "quadrupole_coupling_size_MHz": 0.486, "highest_NQR_line_MHz": 0.137}, "O3": {"Vzz_1e21_V_per_m2": -0.75, "asymmetry": 0.1, "isotope": "17O", "quadrupole_coupling_size_MHz": 0.462, "highest_NQR_line_MHz": 0.138}, "Br": {"Vzz_1e21_V_per_m2": -3.44, "asymmetry": 0.88, "Vzz_axis": "along b", "isotope": "79Br", "quadrupole_coupling_size_MHz": 25.7, "highest_NQR_line_MHz": 14.4}}}, "ground_state": {"method": "r²SCAN", "program": "dft", "energy_above_hull_meV_per_atom": 0, "magnetic_order": "none"}, "notes_on_the_results": {"notes": ["By Löwdin's projections, Br's p orbital along the axis of Vzz holds 1.84 electrons, and the two across it 1.81 each on average. These counts move charge from anions to cations, so they compare only between sites with like neighbours, and to about 0.03 electron. In our tests an imbalance of under 0.2 electron followed the gradient poorly.", "Where the asymmetry is near 1, Vzz's sign and axis say little."]}, "run_times": {"this_property": ["r²SCAN single point with electric field gradients (12 atoms, 200 k-points): 22 s on 4 vCPUs (Intel Xeon).", "r²SCAN single point (12 atoms, 200 k-points): 28 s on 4 vCPUs (Intel Xeon).", "Together these used 3.3 vCPU-minutes."]}}